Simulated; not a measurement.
{"formula": "NaFe3(SO4)2(OH)6", "space_group": "C2", "property": "pair of antisites", "of": {"defect": "Fe and Na on each other's sites", "charge": 0}, "method": {"name": "r²SCAN+U (U = 2.5 eV on Fe) supercell, relaxed in a fixed cell", "program": "dft", "known_error": "It wasn't checked against measurement; in our tests larger cells changed it by up to 0.52 eV, and may change it by more where the two atoms aren't neighbours or leave their sites."}, "notes": ["Two nearby atoms of unlike elements, from among Fe and Na, were exchanged in an antiferromagnetic supercell of 104 atoms that repeats every 10.1 Å, and all atoms were relaxed in the fixed cell.", "Only the neutral defect was calculated, though in a crystal with a gap a charged one may cost less.", "An element's sites are numbered in the order in which the structure lists them.", "The remaining notes are on the crystal's structure and ground state.", "In our tests on oxides, the gap in r²SCAN with a U missed measured ones by 0.5 eV on average, and was about as often too wide as too narrow.", "r²SCAN+U can choose the wrong magnetic order, or give one to a crystal that really has none."], "caution": "Some of these results are doubtful; see the notes after them.", "structure": {"cell": {"a": 11.782, "b": 7.344, "c": 6.936, "beta": 121.2}, "sites": [["Na", "2a", 0, 0, 0], ["Fe", "2b", 0, 0.9812, 0.5], ["Fe", "4c", 0.249, 0.7322, 0.9998], ["H", "4c", 0.012, 0.688, 0.6936], ["H", "4c", 0.0126, 0.2781, 0.6919], ["H", "4c", 0.1931, 0.4824, 0.7183], ["S", "4c", 0.1868, 0.4819, 0.3141], ["O", "4c", 0.069, 0.1704, 0.7434], ["O", "4c", 0.07, 0.7944, 0.7421], ["O", "4c", 0.098, 0.4828, 0.4036], ["O", "4c", 0.1613, 0.3165, 0.1744], ["O", "4c", 0.1615, 0.6471, 0.1742], ["O", "4c", 0.1734, 0.9818, 0.4955], ["O", "4c", 0.2426, 0.4826, 0.8827]], "relaxed_in": "r²SCAN+U (U = 2.5 eV on Fe)", "starting_structure": "a measured one from the Crystallography Open Database"}, "values": {"energy_to_exchange_two_nearby_atoms_eV": 3.06}, "ground_state": {"method": "r²SCAN+U", "program": "dft", "energy_above_hull_meV_per_atom": 0, "magnetic_order": "antiferromagnetic"}, "notes_on_the_results": {"notes": ["The cheapest pair is Fe1–Na (3.47 Å), whose exchange takes 3.06 eV.", "The mean distance to the atoms that were nearest to each site goes from 2.02 to 2.32 Å with Na on Fe1's site (6 O, which end at 2.18 to 2.46 Å) and from 2.74 to 2.58 Å with Fe on Na's site (8 O, which end at 1.94 to 3.47 Å). Those atoms are each site's nearest before the swap, and needn't be so afterwards. The distances that shorten by 0.4 Å or more, to under 3.6 Å, are 1 Fe–O from 2.77 to 1.94 Å, 1 Fe–O from 2.63 to 1.98 Å, 1 Fe–Na from 3.47 to 3.03 Å, 1 Fe–O from 2.95 to 2.07 Å, 1 Na–O from 2.95 to 2.45 Å, 1 Fe–O from 2.71 to 2.10 Å and 34 more, which may include new bonds. In all, 1 Fe, 2 H and 3 O move by 0.6 to 1.3 Å.", "The exchanged atoms' moments: Fe +4.0 μB, against +4.0 on its own site. Each is counted in a sphere whose size follows the atom's shortest bond, so part of a change can come from that. The crystal's gap in r²SCAN+U is 2.56 eV, and the swap leaves 1.0 electrons in it, about 0.3 eV above the valence band, and 3.0 empty states in it, about 2.0 eV above the valence band. Further empty levels lie down to about 0.3 eV under the conduction band, and further filled levels lie up to about 0.3 eV above the valence band.", "With a U, electrons can settle in several states. Those beside the swap weren't fully searched, and no start moved an electron between atoms, so a lower state may have been missed.", "A learned potential (PET-OMat) gave DFT its first guesses. It also pushed the atoms around this pair to look for other minima, and the lowest that it reached in that way led DFT to the same energy as another starting structure. Also relaxed: Fe2–Na (3.53 Å), 0.04 eV higher; Fe2–Na (3.41 Å), 0.04 eV higher.", "The remaining notes are on the crystal's structure and ground state.", "The crystal's relaxation began in space group R-3m with 26 atoms in the primitive cell, and didn't keep that symmetry.", "In rougher runs, whose k-points may differ, another magnetic order lies only 0.6 meV per Fe above the one that is given, and has a gap in r²SCAN+U that is about 0.3 eV narrower.", "A non-collinear magnetic order, of which none was calculated, is likely to be lower."]}, "run_times": {"this_property": ["The learned potential PET-OMat, relaxations of a supercell with an antisite pair (104 atoms, 3 defect positions): 5.3 min on 16 vCPUs (AMD EPYC).", "r²SCAN+U relaxation in a fixed cell, 9 runs (104 atoms, 8 k-points, spin-polarised): from 45 s (6 steps) to 5.7 min (18 steps) on 16 vCPUs, summing to 27 min.", "r²SCAN+U single point, 11 runs (spin-polarised): from 38 s (52 atoms, 32 k-points) to 2.9 min (104 atoms, 16 k-points) on 16 vCPUs (Intel Xeon), summing to 15 min.", "Together these used 13 vCPU-hours.", "Its runs, timed or not, include those on the perfect crystal."]}}